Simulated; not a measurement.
{"formula": "MoMnRh2", "space_group": "I4/mmm", "property": "plasma frequency and Fermi velocity", "method": {"name": "r²SCAN", "program": "The DFT code and BoltzTraP2 26.3.1", "known_error": "In our tests on 28 metals, its plasma frequencies missed the measured ones by 13% in the median and were mostly too high, most of all in the magnets Fe and FeSn, at 1.7 and 2.6 times the measured."}, "notes": ["BoltzTraP2 interpolated the bands from 440 irreducible k-points. The sums over the Fermi surface are at 300 K, without spin–orbit coupling. The plasma frequency is Drude's, unscreened. All electrons are taken to have one mean free path λ, which isn't calculated. Correlations that make electrons heavier are left out.", "These are the figures of the magnetic order that is given, and can change much with that order.", "The remaining notes are on the crystal's structure and ground state.", "r²SCAN can give a metal moments that are too large, or that the real one lacks, and can choose the wrong order."], "values": {"plasma_frequency_eV": 4.54, "rms_fermi_velocity_1e5_m_per_s": 3.7, "resistivity_times_mean_free_path_1e-16_ohm_m2": 9.85, "lowest_plasma_frequency_eV": 3.85, "highest_plasma_frequency_eV": 4.85, "resistivity_times_mean_free_path_along_best_axis_1e-16_ohm_m2": 8.83, "resistivity_times_mean_free_path_along_worst_axis_1e-16_ohm_m2": 12.8}, "structure": {"cell": {"a": 3.889, "c": 7.471}, "sites": [["Mo", "2a", 0, 0, 0], ["Mn", "2b", 0, 0, 0.5], ["Rh", "4d", 0, 0.5, 0.25]], "relaxed_in": "r²SCAN", "starting_structure": "a calculated one from the Alexandria database"}, "ground_state": {"method": "r²SCAN", "program": "dft", "energy_above_hull_meV_per_atom": 62, "magnetic_order": "antiferromagnetic"}, "notes_on_the_results": {"notes": ["The plasma frequency is 4.85 eV in the ab plane and 3.85 along c, with a root mean square of 4.54. On their own k-mesh, these sums have 0.81 states per eV and atom at the Fermi level.", "The resistivity times λ is 8.83 × 10⁻¹⁶ Ω m² in the ab plane and 12.8 along c, with a harmonic mean of 9.85."]}, "run_times": {"this_property": ["r²SCAN single point with band energies, 5 runs (8 atoms, 810 k-points, spin-polarised): from 12 s (bands at 75 k-points) to 21 s (bands at 320 k-points) on 16 vCPUs (AMD EPYC), summing to 83 s.", "BoltzTraP2, band interpolation and Boltzmann transport, 3 runs (8 atoms, 18 bands): from 6 s (75 irreducible k-points) to 10 s (440 irreducible k-points) on 4 vCPUs (AMD EPYC), summing to 22 s.", "Together these used 24 vCPU-minutes."]}}